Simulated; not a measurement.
{"formula": "Cs3Y2(NH2)9", "space_group": "R-3c", "property": "spin–orbit splittings at the band edges", "method": {"name": "r²SCAN with spin–orbit coupling", "program": "dft", "known_error": "In our tests on 11 semiconductors with no atom heavier than tellurium, r²SCAN's split-off energies were typically 5% under the measured ones (in Carrier and Wei, arXiv:cond-mat/0403409), while its gaps are usually too narrow, and its spin splittings have had only one test against measurement (Sakano et al., arXiv:1205.3005)."}, "notes": ["The bands, and so the gap, were made self-consistent with spin–orbit coupling, with no atom moved.", "The crystal has an inversion, which with time reversal keeps every level twofold, so no band's spins are split.", "The remaining notes are on the crystal's structure and ground state.", "The gap in r²SCAN is typically 20 to 30% too narrow, by our tests."], "values": {"r²SCAN_gap_without_the_coupling_eV": 3.35, "r²SCAN_gap_with_the_coupling_eV": 3.35, "valence_top_at": "Γ", "conduction_bottom_at": "Γ", "valence_spin_splitting_meV": 0, "valence_spin_splitting_coefficient_α_eV_Å": 0, "conduction_spin_splitting_meV": 0, "conduction_spin_splitting_coefficient_α_eV_Å": 0}, "structure": {"cell": {"a": 12.232, "c": 18.064}, "sites": [["Cs", "18e", 0.3586, 0, 0.25], ["Y", "12c", 0, 0, 0.1537], ["N", "18e", 0.8564, 0, 0.25], ["N", "36f", 0.0068, 0.163, 0.4152], ["H", "36f", -0.0051, 0.2388, 0.4088], ["H", "36f", 0.0495, 0.1748, 0.4653], ["H", "36f", 0.0732, 0.2319, 0.7604]], "relaxed_in": "r²SCAN", "starting_structure": "a calculated one from the Materials Project"}, "ground_state": {"method": "r²SCAN", "program": "dft", "energy_above_hull_meV_per_atom": 0, "magnetic_order": "none"}, "notes_on_the_results": {"notes": ["Without the coupling, neither edge is a threefold level that lies clear of the other bands, so no split-off energy is given."]}, "run_times": {"this_property": ["r²SCAN+SOC single point with band energies (64 atoms, 3×3×3 k-mesh, with a search for the band edges over many further k-points): 39 s on 16 vCPUs (AMD EPYC)."]}}